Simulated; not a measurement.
{"formula": "Sc3Co4P4", "space_group": "Immm", "property": "Bader charges", "method": {"name": "r²SCAN, with Bader's analysis of the density", "program": "our DFT code", "known_error": "In our tests on over 100 crystals, our DFT code's and VASP's mean charges of an element differed by 0.01 e in the median, and by about 0.3 e at most, in perchlorates, where our DFT code's match a calculation with all the electrons."}, "notes": ["Sites are numbered by element in the order of the structure's list, and are given only where an element's atoms differ by 0.05 e or more.", "A Bader charge is not an oxidation state: in a salt it's usually smaller, and in an alloy it also counts how the atoms share the space.", "Our own script averages the atoms' charges, and gives any maximum of the density on a bond between two like atoms of a non-metal or metalloid to those atoms.", "Electrons between the atoms, as in an electride, count as an atom's unless the density has a maximum there.", "The remaining notes are on the crystal's structure and ground state.", "r²SCAN puts the magnetic metals Cr, Fe and Co too low in energy beside many of their compounds, so one that has been made can seem unstable, most of all where that element is among its competing phases."], "caution": "The crystal's structure or ground state is in some doubt; see the notes after the results.", "structure": {"cell": {"a": 3.693, "b": 6.39, "c": 12.19}, "sites": [["Sc", "2a", 0, 0, 0], ["Sc", "4j", 0.5, 0, 0.3761], ["Co", "8l", 0, 0.3004, 0.323], ["P", "4h", 0, 0.2067, 0.5], ["P", "4i", 0, 0, 0.2192]], "relaxed_in": "r²SCAN", "starting_structure": "a calculated one from the Open Quantum Materials Database"}, "values": {"mean_charges_e": {"Sc": 1.57, "Co": -0.07, "P": -1.11}, "charges_of_unlike_sites_e": {"P1": -1.29, "P2": -0.93}, "mean_basin_volumes_Å3": {"Sc": 9.7, "Co": 11.5, "P": 17.2}}, "ground_state": {"method": "r²SCAN", "program": "our DFT code", "energy_above_hull_meV_per_atom": 34, "magnetic_order": "antiferromagnetic"}, "notes_on_the_results": {"notes": ["The remaining notes are on the crystal's structure and ground state.", "DFT often gives a metal weak moments that the real one lacks, so this one's may not be real."]}, "run_times": {"this_property": ["Our DFT code, r²SCAN single point with Bader charges (22 atoms, 324 k-points, spin-polarised): 77 s on 16 vCPUs (AMD EPYC)."]}}